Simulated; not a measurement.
{"material": "amorphous SiO₂/largely crystalline HfO₂ with an oxide layer of 50% Nb and 50% Y", "family": "dipole layers between amorphous silica and largely crystalline hafnia", "design": {"dopant": "Nb", "codopant": "Y", "share": 50}, "added_cations_1e14_per_cm2": {"Nb": 3.63, "Y": 3.63}, "method": "Learned potentials made this structure. NEP89 quenched the two films, and PET-MAD relaxed them, and then, with every mass set to 25 u, melted the middle of the stack at 5000 K, held it at 3200 K for 4.5 ps, cooled it to 1400 K in 9 ps and then to 100 K, and relaxed it. r²SCAN at 500 eV (PAW, Γ point, dipole correction) then relaxed it for up to 12 steps, towards 0.12 eV/Å. Atoms tagged 0 stayed where the potentials put them, and those tagged 2 moved as one body. The undoped stacks' and crystalline oxides' values were calculated beforehand in the DFT code, with the same PAW files. A threshold shift is the vacuum step of a blank, which is the same stack with a layer of HfO₂, less this stack's.", "check_against_measurements": "This method missed its check: for six elements, differences between mean shifts were 0.32 V off, where 0.25 was allowed and predicting no change gives 0.44. That supports a large change's direction, and not its size. The other quantities are unchecked. No measured shift was compared for Nb. Measured with Y alone, in other stacks: −0.14 V for 0.1 nm of its oxide, and −0.22 V for 0.7 nm (Zheng et al., IEEE Transactions on Electron Devices, 2022).", "limits": "There is no silicon channel, gate metal or fixed charge, and the layer was put at the interface by hand. The potentials have no explicit long-range electrostatics. PET-MAD's energies favour large dipoles more than r²SCAN's do, so it probably exaggerates differences between layers. The slab's free faces can set its gap. The melt's height is fixed by an assumed volume for each oxide, which the added thickness mostly repeats.", "note": "This is one small glass. Its step scatters from glass to glass by 0.6 to 1.2 V, depending on the layer, so only the mean of many is a prediction. A state's shares are as the DFT code divides it among the atoms, and another division would give other shares.", "zero_of_the_shifts": "The blank only adds HfO₂ to HfO₂, which should shift nothing, yet its vacuum step lies 0.26 ± 0.05 V from that of the stack with no layer, for an unknown cause. So the zero of these shifts is unsure by about that much, and those from the blank were mostly more negative than the measured ones. This layer's mean shift is negative from the blank and positive from the stack with no layer, so the calculation doesn't show which way it moves a threshold.", "threshold_shift_of_all_cells_V": {"mean": -0.158, "standard_error": 0.061, "cells": 126, "mean_from_the_stack_with_no_layer": 0.104}, "r2SCAN": {"vacuum_step_hafnia_less_silica_eV": -1.205, "slab_gap_eV": 3.495, "highest_filled_state_shares": {"Si": 0.0, "O": 0.94, "Hf": 0.02, "Nb": 0.03, "Y": 0.01}, "lowest_empty_state_shares": {"Si": 0.01, "O": 0.32, "Hf": 0.01, "Nb": 0.63, "Y": 0.02}, "threshold_shift_V": -0.817, "largest_force_left_eV_per_angstrom": 0.098, "dopants": {"Nb": {"effective_coordination_number": 4.38, "oxygen_bond_angstrom": 1.897, "share_of_its_oxygens_on_Si": 0.25, "share_of_its_oxygens_on_Hf": 0.6}, "Y": {"effective_coordination_number": 5.07, "oxygen_bond_angstrom": 2.219, "share_of_its_oxygens_on_Si": 0.56, "share_of_its_oxygens_on_Hf": 0.28}}, "Si_O_Si_bridges": 42, "oxygens_on_one_Si": 12, "O_O_bonds": 0}, "structure_from_the_learned_potentials": {"cell_angstrom": [10.5, 10.5, 30.0], "elements": "Si O Si O Si O Si Si O O O Si O Si O O O Si O O O O Si O Si O O O O Si O O O O O O Si Si Si Si Si O O O O O Si O O O O O O O O O Si O O O Si Si O O O Si O Si O O Si Si O O Hf Hf O O Hf O Hf O O O O Hf Hf O Hf O Hf O O Hf O O O O O Hf O Hf O O O O Hf O O O O Hf O O Hf O O Hf Hf O O Hf O Hf Hf O Hf O O O Hf O O O Hf O O O O O O Hf Hf O O O O Nb O O O Y O O O Nb Y Y O O O O O O Nb Y Nb O", "tags": "010100001111110111111101100110010010111010000111100000100001010011010010121221122121122112221112211121211111221211112211122212121221221222121222111111111111111111111111", "positions_angstrom": [[3.743, 9.258, 7.547], [3.457, 2.713, 11.09], [0.996, 9.025, 6.705], [3.293, 5.918, 11.873], [5.669, 6.847, 7.713], [3.729, 0.395, 7.76], [1.188, 6.043, 6.386], [9.689, 3.949, 6.154], [0.164, 9.221, 12.682], [2.593, 4.873, 16.64], [8.004, 2.945, 12.964], [8.662, 0.264, 9.226], [1.59, 7.521, 10.48], [1.982, 6.902, 11.909], [6.398, 7.084, 9.138], [0.621, 7.811, 15.068], [7.91, 1.623, 17.537], [6.482, 2.991, 12.64], [10.468, 4.69, 10.352], [8.337, 9.112, 8.903], [6.968, 9.261, 15.369], [0.618, 6.222, 12.391], [3.985, 4.706, 6.507], [6.503, 9.707, 12.868], [10.059, 5.077, 11.932], [5.349, 4.508, 5.582], [6.988, 3.467, 7.415], [9.279, 0.196, 10.752], [5.718, 1.67, 13.214], [10.188, 5.199, 8.82], [9.614, 4.097, 7.782], [0.542, 1.276, 12.459], [8.946, 6.193, 9.105], [3.477, 3.138, 6.746], [2.377, 7.965, 13.087], [4.702, 2.614, 8.827], [7.784, 9.48, 13.963], [7.639, 6.978, 12.47], [4.836, 2.281, 10.416], [4.295, 1.884, 7.443], [5.383, 0.313, 12.433], [2.595, 9.152, 6.398], [4.532, 5.652, 7.758], [8.241, 4.316, 5.449], [0.747, 9.041, 8.316], [6.076, 3.134, 11.062], [1.165, 8.758, 13.887], [7.878, 7.739, 11.057], [6.054, 6.787, 12.933], [8.18, 1.117, 6.411], [0.695, 7.567, 6.039], [9.844, 1.242, 8.42], [0.072, 10.287, 6.217], [0.232, 5.026, 5.568], [1.407, 10.114, 10.554], [2.716, 5.594, 5.982], [6.854, 4.629, 6.264], [5.634, 1.477, 6.63], [7.288, 1.22, 8.822], [5.153, 0.682, 10.868], [9.772, 1.103, 6.769], [0.185, 10.462, 11.602], [5.046, 8.304, 7.21], [3.22, 8.6, 8.94], [0.039, 3.819, 12.794], [7.962, 7.534, 9.467], [6.85, 6.189, 6.774], [1.747, 8.851, 9.586], [0.929, 5.877, 7.997], [10.278, 2.436, 5.97], [3.296, 0.315, 14.526], [7.044, 1.832, 7.326], [2.472, 10.173, 18.87], [3.05, 3.088, 22.538], [3.633, 1.367, 19.082], [1.802, 6.58, 24.124], [5.905, 4.834, 24.548], [10.188, 3.037, 18.913], [1.08, 10.107, 20.436], [0.655, 4.831, 24.551], [1.802, 3.082, 24.124], [2.096, 1.612, 20.336], [8.3, 3.082, 22.539], [4.832, 1.317, 20.924], [7.604, 3.658, 19.316], [9.714, 8.33, 23.02], [7.052, 3.083, 24.125], [10.424, 6.625, 19.038], [0.821, 3.205, 20.573], [0.658, 8.331, 24.545], [4.464, 8.334, 23.02], [5.579, 10.084, 22.735], [9.999, 4.854, 20.927], [1.075, 6.477, 20.669], [5.504, 4.821, 21.002], [0.657, 1.333, 24.547], [8.299, 6.585, 22.538], [7.411, 1.267, 20.556], [2.01, 4.79, 20.275], [3.659, 8.526, 18.912], [3.098, 4.836, 24.497], [6.082, 6.644, 20.376], [0.328, 6.579, 22.735], [10.178, 10.134, 19.053], [2.1, 8.192, 20.314], [10.125, 8.372, 20.946], [6.291, 10.042, 20.493], [10.363, 5.478, 16.852], [0.33, 3.083, 22.734], [3.048, 10.082, 22.537], [7.622, 9.874, 18.842], [9.715, 4.83, 23.021], [5.893, 2.167, 16.159], [7.761, 6.404, 19.166], [8.919, 1.241, 19.186], [7.282, 8.304, 20.734], [8.349, 1.336, 24.496], [1.801, 10.081, 24.122], [8.874, 8.243, 19.318], [10.161, 1.343, 20.966], [8.172, 4.27, 16.896], [9.715, 1.333, 23.021], [5.906, 1.332, 24.55], [7.05, 6.583, 24.123], [6.227, 2.964, 20.601], [3.099, 8.333, 24.495], [9.157, 4.868, 18.548], [3.098, 1.334, 24.49], [4.795, 8.442, 20.773], [8.346, 4.834, 24.493], [4.464, 4.834, 23.021], [0.693, 2.899, 15.49], [8.35, 8.333, 24.497], [8.298, 10.084, 22.539], [4.078, 6.178, 17.086], [5.578, 3.083, 22.736], [3.049, 6.583, 22.538], [5.907, 8.335, 24.547], [4.719, 8.126, 16.981], [0.326, 10.082, 22.735], [9.46, 8.18, 17.322], [4.466, 1.333, 23.019], [7.052, 10.083, 24.126], [5.578, 6.585, 22.733], [8.558, 5.622, 12.285], [5.741, 4.201, 13.445], [3.047, 4.306, 14.048], [2.414, 3.201, 15.885], [1.877, 10.029, 14.611], [5.508, 4.856, 17.002], [8.777, 0.188, 14.102], [6.367, 0.136, 16.958], [4.322, 10.368, 15.66], [5.261, 2.695, 18.84], [4.57, 6.582, 19.054], [0.446, 7.173, 16.911], [9.589, 2.166, 14.032], [2.036, 2.906, 12.554], [2.99, 1.876, 14.376], [5.014, 10.253, 18.818], [8.298, 7.987, 13.568], [2.271, 7.402, 17.653], [4.023, 10.202, 13.144], [4.242, 6.465, 14.963], [6.599, 3.351, 17.345], [5.055, 8.47, 14.755], [4.403, 5.456, 13.399], [2.882, 2.149, 17.353]]}, "structure_after_r2SCAN": {"cell_angstrom": [10.5, 10.5, 30.0], "elements": "Si O Si O Si O Si Si O O O Si O Si O O O Si O O O O Si O Si O O O O Si O O O O O O Si Si Si Si Si O O O O O Si O O O O O O O O O Si O O O Si Si O O O Si O Si O O Si Si O O Hf Hf O O Hf O Hf O O O O Hf Hf O Hf O Hf O O Hf O O O O O Hf O Hf O O O O Hf O O O O Hf O O Hf O O Hf Hf O O Hf O Hf Hf O Hf O O O Hf O O O Hf O O O O O O Hf Hf O O O O Nb O O O Y O O O Nb Y Y O O O O O O Nb Y Nb O", "tags": "010100001111110111111101100110010010111010000111100000100001010011010010121221122121122112221112211121211111221211112211122212121221221222121222111111111111111111111111", "positions_angstrom": [[3.743, 9.258, 7.547], [3.382, 2.607, 11.028], [0.996, 9.025, 6.705], [3.237, 5.874, 11.743], [5.669, 6.847, 7.713], [3.729, 0.395, 7.76], [1.188, 6.043, 6.386], [9.689, 3.949, 6.154], [0.08, 9.176, 12.574], [2.309, 5.029, 16.419], [7.9, 2.946, 12.992], [8.649, 0.254, 9.196], [1.522, 7.495, 10.426], [1.937, 6.853, 11.839], [6.398, 7.084, 9.138], [0.509, 7.799, 14.908], [7.749, 1.809, 17.25], [6.381, 2.949, 12.664], [10.481, 4.654, 10.329], [8.334, 9.11, 8.841], [6.773, 9.285, 15.283], [0.593, 6.159, 12.358], [3.985, 4.706, 6.507], [6.369, 9.606, 12.78], [10.0, 5.047, 11.894], [5.349, 4.508, 5.582], [6.988, 3.467, 7.415], [9.246, 0.174, 10.712], [5.668, 1.576, 13.162], [10.188, 5.199, 8.82], [9.614, 4.097, 7.782], [0.486, 1.251, 12.41], [8.946, 6.193, 9.105], [3.477, 3.138, 6.746], [2.332, 7.943, 12.994], [4.702, 2.614, 8.827], [7.643, 9.42, 13.904], [7.581, 6.944, 12.379], [4.794, 2.248, 10.399], [4.295, 1.884, 7.443], [5.302, 0.257, 12.338], [2.595, 9.152, 6.398], [4.532, 5.652, 7.758], [8.241, 4.316, 5.449], [0.747, 9.041, 8.316], [5.983, 3.13, 11.088], [1.098, 8.743, 13.764], [7.9, 7.78, 11.024], [5.989, 6.668, 12.718], [8.18, 1.117, 6.411], [0.695, 7.567, 6.039], [9.844, 1.242, 8.42], [0.072, 10.287, 6.217], [0.232, 5.026, 5.568], [1.404, 10.112, 10.531], [2.716, 5.594, 5.982], [6.854, 4.629, 6.264], [5.634, 1.477, 6.63], [7.288, 1.22, 8.822], [5.139, 0.649, 10.777], [9.772, 1.103, 6.769], [0.15, 10.446, 11.544], [5.046, 8.304, 7.21], [3.22, 8.6, 8.94], [-0.094, 3.773, 12.744], [7.968, 7.545, 9.438], [6.85, 6.189, 6.774], [1.742, 8.841, 9.578], [0.929, 5.877, 7.997], [10.278, 2.436, 5.97], [3.16, 0.383, 14.37], [7.044, 1.832, 7.326], [2.237, 10.347, 18.659], [2.788, 3.288, 22.292], [3.415, 1.515, 18.868], [1.539, 6.779, 23.878], [5.642, 5.034, 24.302], [9.961, 3.226, 18.681], [0.823, 10.307, 20.195], [0.393, 5.03, 24.305], [1.54, 3.282, 23.878], [1.852, 1.808, 20.09], [8.037, 3.281, 22.292], [4.588, 1.5, 20.695], [7.399, 3.793, 19.096], [9.451, 8.53, 22.774], [6.789, 3.282, 23.879], [10.154, 6.818, 18.829], [0.586, 3.398, 20.337], [0.395, 8.53, 24.298], [4.202, 8.534, 22.774], [5.316, 10.283, 22.489], [9.76, 5.043, 20.693], [0.828, 6.67, 20.442], [5.282, 5.003, 20.757], [0.395, 1.532, 24.301], [8.036, 6.785, 22.292], [7.174, 1.445, 20.327], [1.76, 4.993, 20.019], [3.407, 8.693, 18.71], [2.836, 5.035, 24.25], [5.839, 6.836, 20.172], [0.065, 6.778, 22.489], [9.955, 10.343, 18.793], [1.839, 8.392, 20.12], [9.854, 8.584, 20.7], [6.054, 10.23, 20.264], [10.138, 5.57, 16.687], [0.067, 3.282, 22.488], [2.786, 10.281, 22.29], [7.396, 10.08, 18.614], [9.452, 5.03, 22.775], [5.697, 2.333, 15.911], [7.504, 6.58, 18.958], [8.686, 1.444, 18.947], [7.04, 8.503, 20.495], [8.086, 1.535, 24.25], [1.538, 10.28, 23.875], [8.621, 8.425, 19.067], [9.912, 1.539, 20.724], [7.88, 4.529, 16.691], [9.452, 1.532, 22.774], [5.644, 1.532, 24.304], [6.788, 6.783, 23.877], [6.003, 3.141, 20.374], [2.837, 8.532, 24.249], [8.906, 5.046, 18.341], [2.836, 1.534, 24.243], [4.547, 8.637, 20.557], [8.083, 5.033, 24.247], [4.202, 5.033, 22.775], [0.528, 2.929, 15.402], [8.087, 8.533, 24.25], [8.036, 10.284, 22.293], [3.793, 6.289, 16.933], [5.316, 3.282, 22.49], [2.787, 6.782, 22.292], [5.645, 8.535, 24.301], [4.397, 8.238, 16.781], [0.063, 10.281, 22.488], [9.24, 8.326, 17.079], [4.204, 1.532, 22.773], [6.79, 10.282, 23.879], [5.316, 6.784, 22.487], [8.505, 5.604, 12.181], [5.608, 4.121, 13.496], [2.928, 4.347, 13.905], [2.242, 3.334, 15.689], [1.793, 10.012, 14.494], [5.195, 4.951, 16.898], [8.648, 0.123, 13.991], [6.166, 0.318, 16.74], [4.205, 10.493, 15.504], [5.087, 2.791, 18.609], [4.319, 6.756, 18.872], [0.215, 7.263, 16.746], [9.5, 2.101, 13.98], [1.915, 2.948, 12.399], [2.802, 1.922, 14.207], [4.784, 10.402, 18.581], [8.148, 7.912, 13.562], [2.007, 7.52, 17.524], [3.894, 10.22, 13.007], [4.175, 6.481, 14.814], [6.377, 3.504, 17.122], [4.848, 8.543, 14.637], [4.37, 5.458, 13.276], [2.768, 2.308, 17.146]]}, "run_times": ["melt and quench of 2 cells with the learned potential PET-MAD, 64 runs (168 atoms): 2,430 to 6,181 s each on 4 vCPUs (AMD EPYC, Intel Xeon).", "r²SCAN relaxation, 128 runs (168 atoms): 105 to 1,023 s each on 16 vCPUs (AMD EPYC, Intel Xeon).", "HSE06 single point, 4 runs (168 atoms): 433 to 1,474 s each on 16 vCPUs (AMD EPYC, Intel Xeon)."]}